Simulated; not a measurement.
{"formula": "BaCa2MgRh", "space_group": "P4/mmm", "property": "magnetic ground state among collinear orders", "method": {"name": "r²SCAN", "program": "dft", "known_error": "On metals with no moment on V to Ni or in an f shell in our tests, it told rightly whether a magnet has a net moment or is an antiferromagnet in 4 of 7, gave moments to 7 of 18 that have no magnetic order, and made weak magnets' moments several times too large. Its competing phases and elements may have used any of our builds. Put on one zero, their energies agreed within 0.13 meV per atom in nine of ten, but about one magnetic run in fifty ended in another state."}, "notes": ["The moments are spins alone, and a site's is that within a sphere whose radius is about 0.4 of its atom's shortest bond.", "The polarisation is averaged over about 0.1 eV.", "r²SCAN can give a metal moments that are too large, or that the real one lacks, and can choose the wrong order."], "caution": "Some of these results are doubtful; see the notes after them.", "values": {"magnetic_order": "ferromagnetic", "kind_of_order_is_decided_in_this_method": false, "net_moment_μB_per_formula_unit": 0.68, "magnetisation_T": 0.048, "site_moments_μB": {"Ba": 0.15, "Rh": 0.08}, "spin_polarisation_at_fermi_level_percent": 8, "list_of_orders": [{"order": "weak moments", "energy_meV_per_magnetic_atom": -11.2}, {"order": "parallel spins", "energy_meV_per_magnetic_atom": 0}, {"order": "spins opposed in none of the Ba–Ba pairs at 5.36 Å and half at 5.54 Å", "energy_meV_per_magnetic_atom": 3.8}, {"order": "no moments", "energy_meV_per_magnetic_atom": 16.9}]}, "structure": {"cell": {"a": 5.54, "c": 5.364}, "sites": [["Ba", "1a", 0, 0, 0], ["Ca", "2e", 0, 0.5, 0.5], ["Mg", "1c", 0.5, 0.5, 0], ["Rh", "1d", 0.5, 0.5, 0.5]], "relaxed_in": "r²SCAN", "starting_structure": "a calculated one from the Alexandria database"}, "ground_state": {"method": "r²SCAN", "program": "dft", "energy_above_hull_meV_per_atom": 59}, "notes_on_the_results": {"notes": ["By their coarse meshes of k-points, the list's energies can be several meV off.", "The magnetic order is undecided, since the lowest states are too close to rank with confidence. One of them has opposed spins and no net moment, and the values are for another.", "This is the lowest state found from seven collinear starts. The list's distances and energies, per Rh, are from rougher runs with fewer k-points, on the structure relaxed from parallel spins. With the full k-points, and relaxed only where that promised a gain, the best other state (spins opposed in all of the pairs at 5.36 Å and none at 5.54 Å) lies 3.0 meV per Rh higher. Most of the moment lies outside the spheres of the atoms that count as magnetic, so these energies aren't couplings between those atoms' spins."]}}